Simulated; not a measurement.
{"series": "Ions by the loss of Cl from NClX2, in the gas", "what_changes": "the ligand X", "about": "These values are gathered from the members' own records, and the series may have further members that aren't given here. A pair of members is compared in the methods that have both. The methods disagree on it if two put it in opposite orders, each by more than any stated margin, and it's otherwise too close to tell if one is within that margin. Signs are counted likewise. A percentage is null where the mean size is within the margin. Agreement between methods doesn't show that they're right.", "quantities": [{"quantity": "the threshold at 0 K of dissociative attachment, with the electron on what is lost, in eV", "methods_and_checks": ["A threshold is the least energy that an electron has to bring for the parts at rest, with no barrier or resonance calculated, and a negative one means that the step gives out energy. Single points in PySCF, in a triple-zeta basis with diffuse functions (quadruple zeta for CCSD(T)), on ωB97X-D3(BJ) structures, with a shared spin–orbit shift and, unless the value is vertical, zero-point energy. A member may never have been made. Each ion has the lowest form that any start reached. Other isomers weren't searched for, and may lie lower. Thresholds of attachment aren't checked against measurements."], "members": [{"member": "e⁻ + NH2Cl → NH2 + Cl⁻ (X = H)", "ωB97M-V": -0.97, "PBE0-D3(BJ)": -0.96, "r²SCAN-D4": -1.12, "B2GP-PLYP-D3(BJ)": -1.07, "CCSD(T)": -1.01}, {"member": "e⁻ + NF2Cl → NF2 + Cl⁻ (X = F)", "ωB97M-V": -2.09, "PBE0-D3(BJ)": -2.11, "r²SCAN-D4": -2.13, "B2GP-PLYP-D3(BJ)": -2.19, "CCSD(T)": -2.05}, {"member": "e⁻ + NClBr2 → NBr2 + Cl⁻ (X = Br)", "ωB97M-V": -1.95, "PBE0-D3(BJ)": -2.01, "r²SCAN-D4": -2.13, "B2GP-PLYP-D3(BJ)": -1.96, "CCSD(T)": -1.94}], "agreement": {"margin": 0.05, "all methods": {"on_each_member's_sign": {"agree": 3, "disagree": 0}, "on_each_pair's_order": {"agree": 2, "disagree": 0, "too_close_to_tell": 1}}, "PBE0-D3(BJ) against ωB97M-V": {"on_each_member's_sign": {"agree": 3, "disagree": 0}, "on_each_pair's_order": {"agree": 3, "disagree": 0}, "mean_difference": -0.0233, "mean_absolute_difference_as_percent_of_the_mean_size": 1.8, "mean_absolute_difference_in_changes_between_members_as_percent_of_their_mean_size": 6.2}, "r²SCAN-D4 against ωB97M-V": {"on_each_member's_sign": {"agree": 3, "disagree": 0}, "on_each_pair's_order": {"agree": 2, "disagree": 0, "too_close_to_tell": 1}, "mean_difference": -0.123, "mean_absolute_difference_as_percent_of_the_mean_size": 7.4, "mean_absolute_difference_in_changes_between_members_as_percent_of_their_mean_size": 12.5}, "B2GP-PLYP-D3(BJ) against ωB97M-V": {"on_each_member's_sign": {"agree": 3, "disagree": 0}, "on_each_pair's_order": {"agree": 3, "disagree": 0}, "mean_difference": -0.07, "mean_absolute_difference_as_percent_of_the_mean_size": 4.2, "mean_absolute_difference_in_changes_between_members_as_percent_of_their_mean_size": 8.0}, "CCSD(T) against ωB97M-V": {"on_each_member's_sign": {"agree": 3, "disagree": 0}, "on_each_pair's_order": {"agree": 3, "disagree": 0}, "mean_difference": 0.00333, "mean_absolute_difference_as_percent_of_the_mean_size": 1.8, "mean_absolute_difference_in_changes_between_members_as_percent_of_their_mean_size": 7.1}}}, {"quantity": "the threshold at 0 K of dissociative ionisation, in eV", "methods_and_checks": ["A threshold is the least energy that an electron has to bring for the parts at rest, with no barrier or resonance calculated, and a negative one means that the step gives out energy. Single points in PySCF, in a triple-zeta basis with diffuse functions (quadruple zeta for CCSD(T)), on ωB97X-D3(BJ) structures, with a shared spin–orbit shift and, unless the value is vertical, zero-point energy. A member may never have been made. Each ion has the lowest form that any start reached. Other isomers weren't searched for, and may lie lower. The check that follows covers only the members that are marked as within it. On 16 measured thresholds of dissociative ionisation (of halomethanes, three hydrides and three carbonyls), ωB97M-V is off by a mean of 0.25 eV (2.1%), which passes the limit of 3% that was set beforehand, as do its trends."], "members": [{"member": "e⁻ + NH2Cl → NH2⁺ + Cl + 2 e⁻ (X = H)", "ωB97M-V": 13.72, "PBE0-D3(BJ)": 13.66, "r²SCAN-D4": 13.53, "B2GP-PLYP-D3(BJ)": 13.52, "CCSD(T)": 13.64}, {"member": "e⁻ + NF2Cl → NF2⁺ + Cl + 2 e⁻ (X = F)", "ωB97M-V": 13.03, "PBE0-D3(BJ)": 13.12, "r²SCAN-D4": 13.15, "B2GP-PLYP-D3(BJ)": 13.01, "CCSD(T)": 13.04}, {"member": "e⁻ + NClBr2 → NBr2⁺ + Cl + 2 e⁻ (X = Br)", "ωB97M-V": 11.23, "PBE0-D3(BJ)": 11.14, "r²SCAN-D4": 11.01, "B2GP-PLYP-D3(BJ)": 11.02, "CCSD(T)": 11.1}], "agreement": {"margin": 0.05, "all methods": {"on_each_member's_sign": {"agree": 3, "disagree": 0}, "on_each_pair's_order": {"agree": 3, "disagree": 0}}, "PBE0-D3(BJ) against ωB97M-V": {"on_each_member's_sign": {"agree": 3, "disagree": 0}, "on_each_pair's_order": {"agree": 3, "disagree": 0}, "mean_difference": -0.02, "mean_absolute_difference_as_percent_of_the_mean_size": 0.6, "mean_absolute_difference_in_changes_between_members_as_percent_of_their_mean_size": 7.2}, "r²SCAN-D4 against ωB97M-V": {"on_each_member's_sign": {"agree": 3, "disagree": 0}, "on_each_pair's_order": {"agree": 3, "disagree": 0}, "mean_difference": -0.0967, "mean_absolute_difference_as_percent_of_the_mean_size": 1.4, "mean_absolute_difference_in_changes_between_members_as_percent_of_their_mean_size": 13.7}, "B2GP-PLYP-D3(BJ) against ωB97M-V": {"on_each_member's_sign": {"agree": 3, "disagree": 0}, "on_each_pair's_order": {"agree": 3, "disagree": 0}, "mean_difference": -0.143, "mean_absolute_difference_as_percent_of_the_mean_size": 1.1, "mean_absolute_difference_in_changes_between_members_as_percent_of_their_mean_size": 7.6}, "CCSD(T) against ωB97M-V": {"on_each_member's_sign": {"agree": 3, "disagree": 0}, "on_each_pair's_order": {"agree": 3, "disagree": 0}, "mean_difference": -0.0667, "mean_absolute_difference_as_percent_of_the_mean_size": 0.6, "mean_absolute_difference_in_changes_between_members_as_percent_of_their_mean_size": 5.6}}}, {"quantity": "the threshold at 0 K of dissociative attachment, with the electron on what remains, in eV", "methods_and_checks": ["A threshold is the least energy that an electron has to bring for the parts at rest, with no barrier or resonance calculated, and a negative one means that the step gives out energy. Single points in PySCF, in a triple-zeta basis with diffuse functions (quadruple zeta for CCSD(T)), on ωB97X-D3(BJ) structures, with a shared spin–orbit shift and, unless the value is vertical, zero-point energy. A member may never have been made. Each ion has the lowest form that any start reached. Other isomers weren't searched for, and may lie lower. Thresholds of attachment aren't checked against measurements."], "members": [{"member": "e⁻ + NH2Cl → NH2⁻ + Cl (X = H)", "ωB97M-V": 1.94, "PBE0-D3(BJ)": 2.02, "r²SCAN-D4": 1.92, "B2GP-PLYP-D3(BJ)": 1.79, "CCSD(T)": 1.79}, {"member": "e⁻ + NF2Cl → NF2⁻ + Cl (X = F)", "ωB97M-V": 0.41, "PBE0-D3(BJ)": 0.59, "r²SCAN-D4": 0.63, "B2GP-PLYP-D3(BJ)": 0.29, "CCSD(T)": 0.39}, {"member": "e⁻ + NClBr2 → NBr2⁻ (as loosely held pieces) + Cl (X = Br)", "note": "NBr2⁻ has 1 stretched or broken N–Br bond (4.89 Å). Without the long bond, its pieces are NBr (Hirshfeld charge -0.16) and Br (Hirshfeld charge -0.83). So this value isn't comparable with an intact ion's.", "ωB97M-V": -0.67, "PBE0-D3(BJ)": -0.76, "r²SCAN-D4": -0.89, "B2GP-PLYP-D3(BJ)": -0.75, "CCSD(T)": -0.72}], "agreement": {"margin": 0.05, "all methods": {"on_each_member's_sign": {"agree": 3, "disagree": 0}, "on_each_pair's_order": {"agree": 3, "disagree": 0}}, "PBE0-D3(BJ) against ωB97M-V": {"on_each_member's_sign": {"agree": 3, "disagree": 0}, "on_each_pair's_order": {"agree": 3, "disagree": 0}, "mean_difference": 0.0567, "mean_absolute_difference_as_percent_of_the_mean_size": 11.6, "mean_absolute_difference_in_changes_between_members_as_percent_of_their_mean_size": 10.3}, "r²SCAN-D4 against ωB97M-V": {"on_each_member's_sign": {"agree": 3, "disagree": 0}, "on_each_pair's_order": {"agree": 3, "disagree": 0}, "mean_difference": -0.00667, "mean_absolute_difference_as_percent_of_the_mean_size": 15.2, "mean_absolute_difference_in_changes_between_members_as_percent_of_their_mean_size": 16.9}, "B2GP-PLYP-D3(BJ) against ωB97M-V": {"on_each_member's_sign": {"agree": 3, "disagree": 0}, "on_each_pair's_order": {"agree": 3, "disagree": 0}, "mean_difference": -0.117, "mean_absolute_difference_as_percent_of_the_mean_size": 11.6, "mean_absolute_difference_in_changes_between_members_as_percent_of_their_mean_size": 2.7}, "CCSD(T) against ωB97M-V": {"on_each_member's_sign": {"agree": 3, "disagree": 0}, "on_each_pair's_order": {"agree": 3, "disagree": 0}, "mean_difference": -0.0733, "mean_absolute_difference_as_percent_of_the_mean_size": 7.3, "mean_absolute_difference_in_changes_between_members_as_percent_of_their_mean_size": 5.0}}}]}